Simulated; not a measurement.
{"formula": "LaNi4In", "space_group": "Cmmm", "property": "electric field gradients and quadrupole couplings", "method": {"name": "r²SCAN", "program": "our DFT code", "known_error": "In our tests on 74 crystals, 83 quadrupole couplings of various elements lay typically 10% from the measured ones, and within 25% four times in five, though small ones can be far off."}, "notes": ["The gradients are for atoms at rest. Vzz is the tensor's principal value of largest size. A coupling is the size of eQVzz/h, for the isotope's tabulated quadrupole moment Q (Stone, IAEA, INDC(NDS)-0833, 2021). A site's number counts its element's sites in the structure's order.", "Spin–orbit coupling is left out, which can move the gradients at and beside In. In our tests it moved some heavy elements' by next to nothing, and Bi's in Bi₂Se₃ by over half."], "caution": "Some of these results are doubtful; see the notes after them.", "values": {"sites": {"La": {"Vzz_1e21_V_per_m2": 5.84, "asymmetry": 0.23, "isotope": "139La", "quadrupole_coupling_size_MHz": 29.1, "highest_NQR_line_MHz": 6.2}, "Ni1": {"Vzz_1e21_V_per_m2": 1.65, "asymmetry": 0.35, "isotope": "61Ni", "quadrupole_coupling_size_MHz": 6.46, "highest_NQR_line_MHz": 3.3}, "Ni2": {"Vzz_1e21_V_per_m2": 3.98, "asymmetry": 0.54, "isotope": "61Ni", "quadrupole_coupling_size_MHz": 15.6, "highest_NQR_line_MHz": 8.17}, "In": {"Vzz_1e21_V_per_m2": -12.4, "asymmetry": 0.14, "Vzz_axis": "along b", "isotope": "115In", "quadrupole_coupling_size_MHz": 231, "highest_NQR_line_MHz": 38.4}}}, "structure": {"cell": {"a": 5.147, "b": 8.979, "c": 4.109}, "sites": [["La", "2a", 0, 0, 0], ["Ni", "4f", 0.25, 0.25, 0.5], ["Ni", "4i", 0, 0.3073, 0], ["In", "2c", 0.5, 0, 0.5]], "relaxed_in": "r²SCAN", "starting_structure": "a guess, made by putting other elements into another crystal's structure, and relaxing or resizing it with learned potentials"}, "ground_state": {"method": "r²SCAN", "program": "our DFT code", "energy_above_hull_meV_per_atom": 25, "magnetic_order": "none"}, "notes_on_the_results": {"notes": ["By Löwdin's projections, In's p orbital along the axis of Vzz holds 0.97 electrons, and the two across it 0.81 each on average. These counts move charge from anions to cations, so they compare only between sites with like neighbours, and to about 0.03 electron. In our tests an imbalance of under 0.2 electron followed the gradient poorly.", "The gradient at Ni1 and Ni2 is less sure than the known error says. In our repeats of gradients over 0.3 × 10²¹ V/m² that passed our other checks, our DFT code's and VASP's sizes differed by over a quarter at 17 of 48 sites of Ni and 12 of 44 of Ir, against 4% of all others.", "At La, Ni1 and Ni2, a coarser mesh of k-points may change the gradient by up to a quarter, or by 0.04 × 10²¹ V/m² where it is small.", "The remaining notes are on the crystal's structure and ground state.", "Learned potentials relaxed some other structures of this formula and put them higher, and DFT didn't calculate them, so one may still be lower."]}, "run_times": {"this_property": ["Our DFT code, r²SCAN single point with electric field gradients (6 atoms, 4,352 k-points): 22 s on 16 vCPUs (AMD EPYC).", "Our DFT code, r²SCAN single point with electric field gradients (6 atoms, 2,080 k-points): 52 s on 4 vCPUs (AMD EPYC).", "Our DFT code, r²SCAN single point (6 atoms, 1,000 k-points): 38 s on 4 vCPUs (AMD EPYC).", "Together these used 12 vCPU-minutes."]}}